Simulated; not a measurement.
{"formula": "K2SrUSe4", "space_group": "P2/m", "property": "relaxed structure and formation energy", "method": {"name": "r²SCAN+rVV10", "program": "dft", "known_error": "On compounds of Pa to Cm in our tests, with or without rVV10, it missed over 50 measured formation enthalpies by 0.07 to 0.08 eV per atom and 147 volumes by 2.2% on average. Its competing phases and elements may have used any of our builds. Put on one zero, their energies agreed within 0.13 meV per atom in nine of ten, but about one magnetic run in fifty ended in another state."}, "notes": ["A learned potential took the relaxation's first steps, and DFT finished it. No distortion of lower symmetry was looked for, except any that an order of spins or orbitals brings, so the crystal may be unstable against one.", "The hull is built from a list of measured and predicted phases of these elements, in the same method. Most of those were relaxed by a learned potential and then loosely by DFT, which in a few left the potential's cell as it was.", "In our tests the cohesive energies of Th to Cm missed by up to 1 eV per atom.", "A label such as K1 counts that element's sites, in the structure's order.", "The formation energy is relative to bcc K, fcc Sr (ferromagnetic in r²SCAN+rVV10, unlike the real metal; the moments lower that metal by about 8 meV per Sr atom), α-U and trigonal Se.", "Our list of phases has no other structure of this formula, so none was compared.", "A partly filled 5f shell has several states in r²SCAN, and a calculation can end in one that is up to 0.1 eV per atom above the lowest, with another gap and another ranking of the magnetic orders.", "The moments on uranium are the spins alone, without the orbital moment, which opposes the spin and is usually as large or larger. The real moments on uranium, and their order, may be quite different, or they may vanish.", "Uranium has no stable isotope, so this crystal is radioactive.", "r²SCAN+rVV10 can choose the wrong magnetic order, or give one to a crystal that really has none."], "caution": "Some of these results are doubtful; see the notes after them.", "values": {"formation_energy_eV_per_atom": -1.795, "energy_above_hull_meV_per_atom": 7, "cohesive_energy_eV_per_atom": 4.37, "band_gap_eV": 0.54, "gap_is_direct": false, "least_direct_gap_eV": 0.74, "density_g_per_cm3": 4.84, "volume_Å3_per_atom": 30.84, "magnetic_order": "ferromagnetic", "kind_of_order_is_decided_in_this_method": false, "net_moment_μB_per_formula_unit": 2.0, "dimensions_of_bonding": 3, "is_polar": false, "nearest_neighbours_Å": {"U–Se": 2.81, "Sr–Se": 3.07, "K–Se": 3.22}, "neighbours": {"K1": "6 Se (4 at 3.38 and 2 at 3.46 Å) [KSe₆ octahedron, angles 80 to 100°]", "K2": "6 Se (2 at 3.22 and 4 at 3.25 Å) [KSe₆ octahedron, angles 78 to 102°]", "Sr": "6 Se at 3.07 Å [SrSe₆ octahedron, angles 82 to 98°]", "U": "6 Se (2 at 2.81 and 4 at 2.92 Å) [USe₆ octahedron, angles 84 to 96°]", "Se1": "1 U at 2.81 Å, 2 Sr at 3.07 Å and 3 K (2 at 3.25 and 1 at 3.46 Å)", "Se2": "2 U at 2.92 Å, 1 Sr at 3.07 Å and 3 K (1 at 3.22 and 2 at 3.38 Å)"}, "lowest_mixture_of_other_formulas": [{"formula": "K2USe3", "space_group": "C2/m", "share_of_atoms": 0.75, "formation_energy_eV_per_atom": -1.606, "structure_is_by_analogy": true}, {"formula": "SrSe", "space_group": "Fm-3m", "share_of_atoms": 0.25, "formation_energy_eV_per_atom": -2.388, "structure_is_from": "the Materials Project"}], "energy_above_that_mixture_meV_per_atom": 7}, "structure": {"cell": {"a": 7.543, "b": 4.353, "c": 7.911, "beta": 108.2}, "sites": [["K", "1a", 0, 0, 0], ["K", "1e", 0.5, 0.5, 0], ["Sr", "1f", 0, 0.5, 0.5], ["U", "1g", 0.5, 0, 0.5], ["Se", "2m", 0.2641, 0, 0.7129], ["Se", "2n", 0.2804, 0.5, 0.2899]], "relaxed_in": "r²SCAN+rVV10", "before_relaxation": {"source": "a calculated one from the Alexandria database", "space_group": "P2/m", "cell": {"a": 7.62, "b": 4.363, "c": 8.048, "beta": 107.98}, "sites": [["K", "1a", 0, 0, 0], ["K", "1e", 0.5, 0.5, 0], ["Sr", "1f", 0, 0.5, 0.5], ["U", "1g", 0.5, 0, 0.5], ["Se", "2m", 0.2641, 0, 0.7103], ["Se", "2n", 0.2851, 0.5, 0.295]]}}, "notes_on_the_results": {"notes": ["Another state ties with parallel spins, which are shown by convention.", "Through its 6 Se, Sr shares edges with 2 Sr and 4 U. Through its 6 Se, U shares edges with 4 Sr and 2 U. That count leaves out K.", "The magnetic order is undecided, since the lowest states are too close to rank with confidence.", "The band gap is indirect, from Γ to the zone-boundary point k = (0, 0.5, 0.5). Both edges of the gap belong to the majority spin. The least direct gap within one spin lies at the zone-boundary point k = (0.5, 0, −0.5). r²SCAN puts the filled 5f levels of uranium too high and the empty ones too low, so the real gap may be much wider than r²SCAN's. Here k is in the reciprocal axes of the conventional cell.", "Its bands and formation energy have no values with spin–orbit coupling, since the further runs for that didn't find the crystal's gap again, even without the coupling. In r²SCAN+rVV10 their gaps are 0.48 eV with it and none without it, on their own k-mesh."]}, "run_times": {"relaxation_and_ground_state": ["The learned potential PET-OMat, first guess at the structure, which DFT may not use (8 atoms): 8 s on 4 vCPUs (AMD EPYC).", "r²SCAN+rVV10 single point, 5 runs (8 atoms): from 21 s (80 k-points, light settings) to 53 s (80 k-points, spin-polarised, light settings) on 4 vCPUs (Intel Xeon), summing to 3.0 min.", "r²SCAN+rVV10 single point, 18 runs (spin-polarised): from 13 s (8 atoms, 96 k-points, light settings) to 45 s (32 atoms, 24 k-points, light settings) on 16 vCPUs, summing to 7.6 min.", "r²SCAN+rVV10 relaxation (8 atoms, 144 k-points, spin-polarised, 6 steps): 5.6 min on 16 vCPUs (Intel Xeon).", "r²SCAN+rVV10 single point with band energies, 3 runs (8 atoms, spin-polarised): from 19 s (54 k-points, bands at 18 k-points) to 41 s (160 k-points, bands at 163 k-points) on 16 vCPUs (Intel Xeon), summing to 87 s.", "r²SCAN+rVV10+SOC single point with band energies, 2 runs (8 atoms, 54 k-points): 41 s (with a search for the band edges over many further k-points) and 42 s (bands at 18 k-points) on 16 vCPUs (Intel Xeon).", "Together these used 4.5 vCPU-hours."]}}